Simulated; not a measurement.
{"formula": "CaIn5Ga", "space_group": "P4/mmm", "property": "relaxed structure and formation energy", "method": {"name": "r²SCAN", "program": "dft", "known_error": "On alloys and other crystals with few anions or none in our tests, it missed measured formation enthalpies by 0.05 eV per atom and volumes by 1.5% on average. Its competing phases and elements may have used any of our builds. Put on one zero, their energies agreed within 0.13 meV per atom in nine of ten, but about one magnetic run in fifty ended in another state."}, "notes": ["The hull is built from a list of measured and predicted phases of these elements, in the same method. Most of those were relaxed by a learned potential and then loosely by DFT, which in a few left the potential's cell as it was.", "A label such as In1 counts that element's sites, in the structure's order.", "The formation energy is relative to fcc Ca, tetragonal In and α-Ga.", "Our list of phases has no other structure of this formula, so none was compared."], "structure": {"cell": {"a": 4.874, "c": 7.602}, "sites": [["Ca", "1a", 0, 0, 0], ["In", "1c", 0.5, 0.5, 0], ["In", "4i", 0, 0.5, 0.2918], ["Ga", "1b", 0, 0, 0.5]], "relaxed_in": "r²SCAN", "before_relaxation": {"source": "a calculated one from the Alexandria database", "space_group": "P4/mmm", "cell": {"a": 4.791, "c": 8.113}, "sites": [["Ca", "1a", 0, 0, 0], ["In", "1c", 0.5, 0.5, 0], ["In", "4i", 0, 0.5, 0.2893], ["Ga", "1b", 0, 0, 0.5]]}}, "values": {"formation_energy_eV_per_atom": -0.206, "energy_above_hull_meV_per_atom": 70, "cohesive_energy_eV_per_atom": 2.62, "band_gap_eV": 0.0, "states_at_fermi_level_per_eV_per_atom": null, "unenhanced_sommerfeld_coefficient_mJ_per_K2_per_mol_of_atoms": null, "density_g_per_cm3": 6.29, "volume_Å3_per_atom": 25.8, "magnetic_order": "none", "dimensions_of_bonding": 3, "is_polar": false, "nearest_neighbours_Å": {"In–Ga": 2.91, "In–In": 3.16, "Ca–In": 3.3}, "neighbours": {"Ca": "12 In (8 at 3.30 and 4 at 3.45 Å)", "In1": "8 In at 3.30 Å and 4 Ca at 3.45 Å [cuboctahedron]", "In2": "2 Ga at 2.91 Å, 7 In (1 at 3.16, 2 at 3.30 and 4 at 3.45 Å) and 2 Ca at 3.30 Å", "Ga": "8 In at 2.91 Å [cube]"}, "shortest_distances_of_other_pairs_Å": {"Ca–Ga": 3.8}, "lowest_mixture_of_other_formulas": [{"formula": "In", "space_group": "Cmce", "share_of_atoms": 0.5, "formation_energy_eV_per_atom": -0.019, "lies_below_the_elements_reference": true, "structure_is_by_analogy": true}, {"formula": "CaIn2", "space_group": "P6_3/mmc", "share_of_atoms": 0.321, "formation_energy_eV_per_atom": -0.594, "structure_is_from": "the Materials Project"}, {"formula": "CaGa4", "space_group": "I4/mmm", "share_of_atoms": 0.179, "formation_energy_eV_per_atom": -0.422, "structure_is_from": "the Materials Project"}], "energy_above_that_mixture_meV_per_atom": 70}, "notes_on_the_results": {"notes": ["DFT reaches this structure both by itself and after a learned potential has taken the relaxation's first steps. No distortion of lower symmetry was looked for, except any that an order of spins or orbitals brings, so the crystal may be unstable against one.", "No moments survive from a start with parallel spins.", "No value is given for the states at the Fermi level or the Sommerfeld coefficient, since the k-mesh may be too coarse for them."]}, "run_times": {"relaxation_and_ground_state": ["The learned potential PET-MAD, first guess at the structure, which DFT may not use (7 atoms): 10 s on 4 vCPUs (AMD EPYC).", "r²SCAN single point, 5 runs (7 atoms): from 5 s (75 k-points, spin-polarised) to 10 s (490 k-points) on 4 vCPUs (AMD EPYC), summing to 37 s.", "r²SCAN relaxation, 4 runs (7 atoms): from 10 s (72 k-points, 4 steps) to 20 s (192 k-points, 10 steps) on 4 vCPUs (AMD EPYC), summing to 55 s.", "r²SCAN relaxation (7 atoms, 490 k-points, 5 steps): 10 s on 16 vCPUs (AMD EPYC).", "r²SCAN single point with band energies (7 atoms, 256 k-points, bands at 144 k-points): 15 s on 4 vCPUs (AMD EPYC).", "Together these used 10 vCPU-minutes."]}}